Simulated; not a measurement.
{"formula": "RbKPbS2", "space_group": "C2/m", "property": "refractive index and optical absorption", "method": {"name": "r²SCAN+rVV10 by independent particles, moved to HSE06's gap, without excitons, local fields, phonons or spin–orbit coupling", "program": "dft", "known_error": "In our tests on 54 crystals with direct gaps over 1.2 eV, it missed the refractive index measured below the gap by 3% on average, while Abbe numbers were about a quarter too high, and absorption near the edge was often only half the measured."}, "notes": ["If p, d or f levels of Pb form a band edge, spin–orbit coupling mixes them, which can brighten a weak or forbidden transition, though not one that parity forbids, and can shrink the spread between polarisations.", "The onsets share the error of HSE06's gap. In our tests on 150 semiconductors to which it gave 1 to 4 eV, HSE06 missed the measured gap by 0.3 eV on average, and was up to about 1 eV too narrow in ionic ones.", "Coordinates of k are in the reciprocal axes of the conventional cell."], "caution": "Some of these results are doubtful; see the notes after them.", "structure": {"cell": {"a": 16.202, "b": 4.396, "c": 10.823, "beta": 102.56}, "sites": [["Rb", "4i", 0.1258, 0, 0.1271], ["K", "4i", 0.1647, 0, 0.564], ["Pb", "4i", 0.4827, 0, 0.3282], ["S", "4i", 0.0684, 0, 0.8185], ["S", "4i", 0.3561, 0, 0.6508]], "relaxed_in": "r²SCAN+rVV10", "starting_structure": "a calculated one from the Alexandria database"}, "values": {"refractive_index_at_long_wavelengths": 2.1, "electronic_permittivity": 4.39, "refractive_index_at_589_nm": 2.27, "refractive_index_at_589_nm_by_polarisation": {"at 13° from c": 2.11, "at 26° from a": 2.26, "along b": 2.46}, "birefringence_at_long_wavelengths": 0.123, "birefringence_at_589_nm": 0.349, "abbe_number": null, "onset_of_direct_absorption_at_1_per_μm_eV": 1.92, "onset_above_band_gap_eV": 0.32, "onset_of_direct_absorption_at_10_per_μm_eV": 3.4, "direct_absorption_at_589_nm_per_μm": 4.2, "efficiency_of_an_ideal_solar_cell_0.5_μm_thick_by_direct_absorption_percent": 19.3}, "ground_state": {"method": "r²SCAN+rVV10", "program": "dft", "energy_above_hull_meV_per_atom": 92, "magnetic_order": "none"}, "notes_on_the_results": {"notes": ["Every transition is moved up by 0.40 eV, which makes the least direct gap 1.92 eV, as in HSE06. The band gap in HSE06 is 1.60 eV, and without phonons nothing is absorbed between the two.", "The transition across r²SCAN+rVV10's least direct gap, at a point near k = (1, 0, −0.22), is weak: its Kane energy 2|p|²/m is 0.22 eV, as a mean over polarisations. The first transition at that point whose mean Kane energy is 1 eV or more lies 1.69 eV higher.", "Some polarisation reaches 1 per μm at 1.92 eV, and at 2.52 eV all of them do, a spread of 0.60 eV. The first polarisation lies nearly perpendicular to the ab plane and the last at 6° from a, 86° apart.", "Up to 9 eV, the mean ε₂, smoothed by 0.1 eV, has peaks of 0.99 at 2.2 eV, 4.9 at 4.0 eV and 5.9 at 5.4 eV.", "Light of 589 nm lies above the direct gap, so the index there is the real part of a complex one, which we haven't tested and which can change fast with the wavelength. The mean index doesn't rise from 656 nm to 486, where it is 2.42 and 2.27, so it has no Abbe number.", "Sunlight (AM1.5G) offers 25.4 mA/cm² above the band gap of 1.60 eV, of which a film 500 nm thick on a mirror, with no reflection at its front, absorbs 16.3 by direct transitions. With only the radiative loss of a perfect absorber with that gap, a film's efficiency would be 19.3%. With so indirect a gap a real film also absorbs with a phonon's help, as silicon does, and could be far more efficient.", "Spin–orbit coupling, which is left out, narrows the least direct gap by 0.06 eV, and may move the onsets by as much.", "The remaining notes are on the crystal's structure and ground state.", "Spin–orbit coupling narrows the gap in r²SCAN+rVV10 little, if at all. In our tests on such compounds of Pb, Bi or Po, that gap was typically 20 to 30% narrower than HSE06's, which may itself be too wide."]}, "run_times": {"this_property": ["HSE06 single point with band energies (10 atoms, 48 k-points, bands at 2 k-points): 26 s on 32 vCPUs (Intel Xeon).", "r²SCAN+rVV10 single point with independent-particle optics (10 atoms, 60 k-points, 108 bands, k·p interpolation between the k-points): 1.7 min on 4 vCPUs (Intel Xeon).", "r²SCAN+rVV10 single point with independent-particle optics (10 atoms, 60 k-points, 1 k-point for the optics, 22 empty bands): 84 s on 4 vCPUs (Intel Xeon).", "Together these used 26 vCPU-minutes."]}}